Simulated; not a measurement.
{"formula": "Sc2ZrZn2", "space_group": "Cmcm", "property": "relaxed structure and formation energy", "method": {"name": "r²SCAN", "program": "dft", "known_error": "On alloys and other crystals with few anions or none in our tests, it missed measured formation enthalpies by 0.05 eV per atom and volumes by 1.5% on average. Its competing phases and elements may have used any of our builds. Put on one zero, their energies agreed within 0.13 meV per atom in nine of ten, but about one magnetic run in fifty ended in another state."}, "notes": ["A learned potential took the relaxation's first steps, and DFT finished it. No distortion of lower symmetry was looked for, except any that an order of spins or orbitals brings, so the crystal may be unstable against one.", "The hull is built from a list of measured and predicted phases of these elements, in the same method. Most of those were relaxed by a learned potential and then loosely by DFT, which in a few left the potential's cell as it was.", "In our tests the cohesive energies of 22 transition metals missed by 0.4 eV per atom on average, and a compound carries its elements' errors in proportion.", "The states at the Fermi level are averaged over about 0.1 eV.", "A label such as Sc1 counts that element's sites, in the structure's order.", "The formation energy is relative to hcp Sc (ferromagnetic in r²SCAN, unlike the real metal; the moments lower that metal by about 40 meV per Sc atom), ω-Zr (lower in r²SCAN than its usual form) and hcp Zn.", "Our list of phases has no other structure of this formula, so none was compared."], "caution": "Some of these results are doubtful; see the notes after them.", "structure": {"cell": {"a": 3.337, "b": 24.52, "c": 4.764}, "sites": [["Sc", "4c", 0, 0.0466, 0.25], ["Sc", "4c", 0, 0.2353, 0.25], ["Zr", "4c", 0, 0.8531, 0.25], ["Zn", "4c", 0, 0.4506, 0.25], ["Zn", "4c", 0, 0.6417, 0.25]], "relaxed_in": "r²SCAN", "before_relaxation": {"source": "a calculated one from the Alexandria database", "space_group": "Cmcm", "cell": {"a": 3.341, "b": 24.625, "c": 4.792}, "sites": [["Sc", "4c", 0, 0.0466, 0.25], ["Sc", "4c", 0, 0.2357, 0.25], ["Zr", "4c", 0, 0.8523, 0.25], ["Zn", "4c", 0, 0.4503, 0.25], ["Zn", "4c", 0, 0.6414, 0.25]]}}, "values": {"formation_energy_eV_per_atom": -0.274, "energy_above_hull_meV_per_atom": 53, "cohesive_energy_eV_per_atom": 3.61, "band_gap_eV": 0.0, "states_at_fermi_level_per_eV_per_atom": 0.87, "unenhanced_sommerfeld_coefficient_mJ_per_K2_per_mol_of_atoms": 2.05, "density_g_per_cm3": 5.31, "volume_Å3_per_atom": 19.49, "magnetic_order": "ferromagnetic", "kind_of_order_is_decided_in_this_method": false, "net_moment_μB_per_formula_unit": 0.25, "dimensions_of_bonding": 3, "is_polar": false, "nearest_neighbours_Å": {"Sc–Zn": 2.84, "Zr–Zn": 2.91}, "neighbours": {"Sc1": "8 Zn (2 at 2.87, 2 at 2.89 and 4 at 2.91 Å), 4 Sc (2 at 3.30 and 2 at 3.34 Å) and 2 Zr at 3.42 Å", "Sc2": "2 Zn at 2.84 Å, 6 Sc (4 at 3.00 and 2 at 3.34 Å) and 4 Zr (2 at 3.22 and 2 at 3.34 Å) [anticuboctahedron]", "Zr": "6 Zn at 2.91 Å, 6 Sc (2 at 3.22, 2 at 3.34 and 2 at 3.42 Å) and 2 Zr at 3.34 Å", "Zn1": "6 Sc (2 at 2.89 and 4 at 2.91 Å), 2 Zr at 2.91 Å and 6 Zn (2 at 3.29, 2 at 3.34 and 2 at 3.40 Å)", "Zn2": "4 Sc (2 at 2.84 and 2 at 2.87 Å), 4 Zr at 2.91 Å and 4 Zn (2 at 3.29 and 2 at 3.34 Å)"}, "lowest_mixture_of_other_formulas": [{"formula": "ScZn", "space_group": "Pm-3m", "share_of_atoms": 0.756, "formation_energy_eV_per_atom": -0.407, "structure_is_from": "the Materials Project"}, {"formula": "ScZr8", "space_group": "P6/mmm", "share_of_atoms": 0.2, "formation_energy_eV_per_atom": -0.02, "structure_is_by_analogy": true}, {"formula": "ZrZn", "space_group": "Pm-3m", "share_of_atoms": 0.044, "formation_energy_eV_per_atom": -0.322, "structure_is_from": "the Materials Project"}], "energy_above_that_mixture_meV_per_atom": 53}, "notes_on_the_results": {"notes": ["The magnetic order is undecided, since the lowest states are too close to rank with confidence. DFT often gives a metal weak moments that the real one lacks, so this one's may not be real."]}, "run_times": {"relaxation_and_ground_state": ["The learned potential PET-MAD, first guess at the structure, which DFT may not use (10 atoms): 16 s on 4 vCPUs (AMD EPYC).", "r²SCAN single point, 3 runs (10 atoms): from 14 s (288 k-points, light settings) to 21 s (540 k-points) on 4 vCPUs (AMD EPYC), summing to 55 s.", "r²SCAN single point, 8 runs (spin-polarised): from 10 s to 41 s (both of those: 10 atoms, 288 k-points, light settings) on 16 vCPUs (AMD EPYC), summing to 2.9 min.", "r²SCAN relaxation (10 atoms, 336 k-points, spin-polarised, 5 steps): 33 s on 16 vCPUs (AMD EPYC).", "r²SCAN single point with band energies (10 atoms, 540 k-points, bands at 227 k-points, spin-polarised): 37 s on 16 vCPUs (AMD EPYC).", "Together these used 70 vCPU-minutes."]}}